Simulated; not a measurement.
{"formula": "BaBe2Si2O7", "space_group": "Pmn2_1", "property": "refractive index and optical absorption", "method": {"name": "r²SCAN by independent particles, moved to HSE06's gap, without excitons, local fields, phonons or spin–orbit coupling", "program": "dft", "known_error": "In our tests on 54 crystals with direct gaps over 1.2 eV, it missed the refractive index measured below the gap by 3% on average, while Abbe numbers were about a quarter too high, and absorption near the edge was often only half the measured."}, "notes": ["The onsets share the error of HSE06's gap. In our tests on 19 crystals other than halides to which it gave over 6 eV, HSE06 missed the measured gap, mostly an edge of absorption, by 0.65 eV on average, and was usually too narrow.", "The remaining notes are on the crystal's structure and ground state.", "The gap in r²SCAN is typically 20 to 30% too narrow, by our tests."], "structure": {"cell": {"a": 11.648, "b": 4.918, "c": 4.675}, "sites": [["Ba", "2a", 0, 0.2027, 0], ["Be", "4b", 0.2491, 0.8308, 0.007], ["Si", "4b", 0.1285, 0.675, 0.5209], ["O", "2a", 0, 0.7751, 0.4093], ["O", "4b", 0.133, 0.7302, 0.8603], ["O", "4b", 0.1394, 0.3553, 0.4522], ["O", "4b", 0.2231, 0.8663, 0.3579]], "relaxed_in": "r²SCAN", "starting_structure": "a measured one from the Crystallography Open Database"}, "values": {"refractive_index_at_long_wavelengths": 1.68, "electronic_permittivity": 2.81, "refractive_index_at_589_nm": 1.69, "refractive_index_at_589_nm_by_polarisation": {"along a": 1.68, "along b": 1.69, "along c": 1.69}, "birefringence_at_long_wavelengths": 0.013, "birefringence_at_589_nm": 0.014, "abbe_number": 78, "onset_of_direct_absorption_at_1_per_μm_eV": 8.25, "onset_above_band_gap_eV": 0.61, "onset_of_direct_absorption_at_10_per_μm_eV": 8.65, "direct_absorption_at_589_nm_per_μm": 0, "efficiency_of_an_ideal_solar_cell_0.5_μm_thick_by_direct_absorption_percent": 0.0}, "measured": ["Measured on BaBe2Si2O7 (barylite, orthorhombic): refractive index 1.7 (at 589 nm, single value).", "Measured on BaBe2Si2O7 (barylite): size of the birefringence 0.013 (single crystal)."], "ground_state": {"method": "r²SCAN", "program": "dft", "energy_above_hull_meV_per_atom": 0, "magnetic_order": "none"}, "notes_on_the_results": {"notes": ["Every transition is moved up by 1.04 eV, which makes the least direct gap 7.98 eV, as in HSE06. The band gap in HSE06 is 7.64 eV, and without phonons nothing is absorbed between the two.", "The transition across r²SCAN's least direct gap, at Γ, is weak: its Kane energy 2|p|²/m is 0.60 eV, as a mean over polarisations (0.00 along a, 1.5 along b and 0.27 along c). That is summed over the 2 transitions within about 0.03 eV of the lowest. The first transition at that point whose mean Kane energy is 1 eV or more lies 0.41 eV higher.", "Some polarisation reaches 1 per μm at 8.17 eV, and at 8.34 eV all of them do, a spread of 0.17 eV. By axis, it is first reached at 8.17 eV along a, 8.21 eV along b and 8.34 eV along c.", "Up to 15 eV, the mean ε₂, smoothed, has peaks of 3.9 at 9.9 eV and 2.9 at 12.7 eV."]}, "run_times": {"this_property": ["HSE06 single point with band energies (24 atoms, 18 k-points, bands at 7 k-points): 22 s on 16 vCPUs (AMD EPYC).", "r²SCAN single point with independent-particle optics, 2 runs (24 atoms, 60 k-points): 20 s (1 k-point for the optics, 58 empty bands) and 12 min (81 empty bands) on 4 vCPUs (AMD EPYC).", "Together these used 53 vCPU-minutes."]}}